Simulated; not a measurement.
{"formula": "Mn4Co3", "space_group": "R-3", "property": "relaxed structure and formation energy", "method": {"name": "r²SCAN", "program": "dft", "known_error": "On magnetic metals in our tests, it missed measured formation enthalpies by 0.08 eV per atom and volumes by 2% on average. Its competing phases and elements may have used one too. Put on one zero, their energies agreed within 0.13 meV per atom in nine of ten, but about one magnetic run in fifty ended in another state."}, "notes": ["A learned potential took the relaxation's first steps, and DFT finished it. No distortion of lower symmetry was looked for, except any that an order of spins or orbitals brings, so the crystal may be unstable against one.", "The hull is built from a list of measured and predicted phases of these elements, in the same method. Most of those were relaxed by a learned potential and then loosely by DFT, which in a few left the potential's cell as it was.", "In our tests the cohesive energies of 22 transition metals missed by 0.4 eV per atom on average, and a compound carries its elements' errors in proportion.", "The states at the Fermi level are averaged over about 0.1 eV.", "A label such as Mn1 counts that element's sites, in the structure's order.", "The formation energy is relative to antiferromagnetic δ-Mn (lower in r²SCAN than its usual form) and ferromagnetic fcc Co (lower in r²SCAN than its usual form).", "Our list of phases has no other structure of this formula, so none was compared.", "r²SCAN puts the magnetic metals Cr, Fe and Co too low in energy beside many of their compounds, so one that has been made can seem unstable, most of all where that element is among its competing phases. In our tests, the formation energies of CoSb, Co₂P, Zr₂Co, HfCo₂, FeGe, FeSi and Cr₃Si lay about 0.1 to 0.2 eV per atom above measured ones, but those of Pt's alloys with Cr or Fe (CrPt₃, FePt, FePt₃ and Fe₃Pt) lay about as far below.", "r²SCAN can give a metal moments that are too large, or that the real one lacks, and can choose the wrong order.", "r²SCAN's large moments on Mn made several metals' volumes over 5% too large in our tests."], "structure": {"cell": {"a": 10.756, "c": 4.986}, "sites": [["Mn", "3a", 0, 0, 0], ["Mn", "3b", 0, 0, 0.5], ["Mn", "18f", 0.0493, 0.2446, 0.1713], ["Co", "18f", 0.0484, 0.2365, 0.6704]], "relaxed_in": "r²SCAN", "before_relaxation": {"source": "a calculated one from the Alexandria database", "space_group": "R-3", "cell": {"a": 10.723, "c": 4.97}, "sites": [["Mn", "3a", 0, 0, 0], ["Mn", "3b", 0, 0, 0.5], ["Mn", "18f", 0.0484, 0.2404, 0.1682], ["Co", "18f", 0.0479, 0.2373, 0.6684]]}}, "values": {"formation_energy_eV_per_atom": -0.156, "energy_above_hull_meV_per_atom": 49, "cohesive_energy_eV_per_atom": 4.03, "band_gap_eV": 0.0, "states_at_fermi_level_per_eV_per_atom": 0.56, "unenhanced_sommerfeld_coefficient_mJ_per_K2_per_mol_of_atoms": 1.33, "density_g_per_cm3": 7.91, "volume_Å3_per_atom": 11.89, "magnetic_order": "ferrimagnetic", "kind_of_order_is_decided_in_this_method": true, "net_moment_μB_per_formula_unit": 13.08, "dimensions_of_bonding": 3, "is_polar": false, "nearest_neighbours_Å": {"Mn–Co": 2.45, "Mn–Mn": 2.49}, "neighbours": {"Mn1": "8 Mn (2 at 2.49 and 6 at 2.56 Å) and 6 Co at 2.85 Å", "Mn2": "6 Co at 2.48 Å and 8 Mn (2 at 2.49 and 6 at 2.91 Å)", "Mn3": "7 Co at 2.45 to 2.50 Å and 7 Mn at 2.56 to 2.95 Å", "Co": "9 Mn (8 at 2.45 to 2.50 and 1 at 2.85 Å) and 5 Co (1 at 2.86, 2 at 2.88 and 2 at 2.91 Å)"}, "lowest_mixture_of_other_formulas": [{"formula": "Mn2Co", "space_group": "I4/mmm", "share_of_atoms": 0.714, "formation_energy_eV_per_atom": -0.227, "structure_is_from": "our own calculations"}, {"formula": "MnCo2", "space_group": "Cmmm", "share_of_atoms": 0.286, "formation_energy_eV_per_atom": -0.151, "structure_is_from": "our own calculations"}], "energy_above_that_mixture_meV_per_atom": 49}, "notes_on_the_results": {"notes": ["The relaxed crystal is itself among the listed phases, one from Alexandria."]}, "run_times": {"relaxation_and_ground_state": ["The learned potential PET-OMat, first guess at the structure, which DFT may not use (14 atoms): 11 s on 4 vCPUs (Intel Xeon).", "r²SCAN single point, 14 runs (14 atoms, spin-polarised): from 16 s (80 k-points) to 6.3 min (320 k-points, light settings) on 4 vCPUs, summing to 28 min.", "r²SCAN single point, 6 runs (spin-polarised): from 12 s (14 atoms, 320 k-points, light settings) to 67 s (28 atoms, 160 k-points, light settings) on 16 vCPUs, summing to 3.5 min.", "r²SCAN single point, 2 runs (14 atoms, 320 k-points, spin-polarised, light settings): 3 to 5 s each on one H100 GPU.", "r²SCAN relaxation, 2 runs (14 atoms, spin-polarised, 5 steps): 4 s (256 k-points) and 4 s (288 k-points) on one H100 GPU.", "r²SCAN relaxation (14 atoms, 256 k-points, spin-polarised, 8 steps): 85 s on 16 vCPUs (AMD EPYC).", "r²SCAN single point, 3 runs (14 atoms, 320 k-points, spin-polarised, light settings): 1.7 to 14 min each on 4 vCPUs (Intel Xeon 6975P-C), summing to 21 min.", "r²SCAN single point, 6 runs (14 atoms, 320 k-points, spin-polarised, light settings): 82 s to 7.1 min each on 16 vCPUs, summing to 23 min.", "r²SCAN single point, 15 runs (14 atoms, 320 k-points, spin-polarised, light settings): 39 s to 3.9 min each on one H100 GPU, summing to 41 min.", "r²SCAN single point, 20 runs (14 atoms, 320 k-points, spin-polarised, light settings): 2.3 to 13 min each on 32 vCPUs, summing to 92 min.", "r²SCAN single point, with its SCF unconverged, 18 runs (14 atoms, 320 k-points, spin-polarised, light settings): 5.2 to 73 min each on 4 vCPUs, summing to 9.3 h.", "r²SCAN single point, with its SCF unconverged, 12 runs (14 atoms, 320 k-points, spin-polarised, light settings): 4.5 to 14 min each on 16 vCPUs, summing to 99 min.", "r²SCAN single point with band energies, 2 runs (14 atoms, 640 k-points, spin-polarised): 3 s (bands at 18 k-points) and 4 s (bands at 240 k-points) on one H100 GPU.", "Together these used 123 vCPU-hours and 42 min of an H100."]}}